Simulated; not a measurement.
{"formula": "YTaON2", "space_group": "Pnma", "property": "refractive index and optical absorption", "method": {"name": "r²SCAN by independent particles, moved to HSE06's gap, without excitons, local fields, phonons or spin–orbit coupling", "program": "dft", "known_error": "In our tests on 54 crystals with direct gaps over 1.2 eV, it missed the refractive index measured below the gap by 3% on average, while Abbe numbers were about a quarter too high, and absorption near the edge was often only half the measured."}, "notes": ["The onsets share the error of HSE06's gap. In our tests on 25 oxides of early transition metals to which it gave 2 to 4 eV, HSE06 missed the measured gap, mostly an edge of absorption, by 0.4 eV on average, and was usually too wide.", "The remaining notes are on the crystal's structure and ground state.", "The gap in r²SCAN is typically 20 to 30% too narrow, by our tests.", "With spin–orbit coupling a gap in r²SCAN is usually too narrow, so it needn't be nearer the real one than the gap without."], "caution": "Some of these results are doubtful; see the notes after them.", "values": {"refractive_index_at_long_wavelengths": 2.85, "electronic_permittivity": 8.11, "refractive_index_at_589_nm": 3.29, "refractive_index_at_589_nm_by_polarisation": {"along a": 3.82, "along b": 2.61, "along c": 3.34}, "birefringence_at_long_wavelengths": 0.58, "birefringence_at_589_nm": 1.206, "abbe_number": null, "onset_of_direct_absorption_at_1_per_μm_eV": 2.13, "onset_above_band_gap_eV": 0.03, "onset_of_direct_absorption_at_10_per_μm_eV": 2.7, "direct_absorption_at_589_nm_per_μm": 0.47, "efficiency_of_an_ideal_solar_cell_0.5_μm_thick_by_direct_absorption_percent": 19.7}, "structure": {"cell": {"a": 5.697, "b": 7.809, "c": 5.507}, "sites": [["Y", "4c", 0.0545, 0.25, 0.4768], ["Ta", "4a", 0, 0, 0], ["O", "4c", 0.4642, 0.25, 0.6137], ["N", "8d", 0.2087, 0.5588, 0.7078]], "relaxed_in": "r²SCAN", "starting_structure": "a calculated one from the Open Quantum Materials Database"}, "ground_state": {"method": "r²SCAN", "program": "dft", "energy_above_hull_meV_per_atom": 51, "magnetic_order": "none"}, "notes_on_the_results": {"notes": ["Every transition is moved up by 0.64 eV, which makes the least direct gap 2.10 eV, as in HSE06. That is also its band gap.", "The transition across r²SCAN's least direct gap, at Γ, is allowed: its Kane energy 2|p|²/m is 2.14 eV, as a mean over polarisations (6.4 along a, 0.00 along b and 0.00 along c). That is summed over the 2 transitions within about 0.03 eV of the lowest.", "Some polarisation reaches 1 per μm at 2.10 eV, and at 2.82 eV all of them do, a spread of 0.72 eV. By axis, it is first reached at 2.10 eV along a, 2.82 eV along b and 2.32 eV along c.", "Up to 9 eV, the mean ε₂, smoothed by 0.1 eV, has a peak of 10 at 5.0 eV.", "Light of 589 nm lies above the direct gap, so the index there is the real part of a complex one, which we haven't tested and which can change fast with the wavelength. The mean index rises by 0.2409 from 656 to 486 nm, for an Abbe number of 9.5, which doesn't count, since the crystal absorbs at or near those wavelengths.", "Sunlight (AM1.5G) offers 12.5 mA/cm² above the band gap of 2.10 eV, of which a film 500 nm thick on a mirror, with no reflection at its front, absorbs 11.9. With only the radiative loss of a perfect absorber with that gap, a film's efficiency would be 19.7%.", "Spin–orbit coupling, which is left out, narrows the least direct gap by 0.14 eV, and may move the onsets by as much.", "The remaining notes are on the crystal's structure and ground state.", "Another structure of this formula, one built by analogy with a form of LaTaON₂, in space group P1, lies 48 meV per atom below the crystal."]}, "run_times": {"this_property": ["HSE06 single point with band energies (20 atoms, 64 k-points, bands at 3 k-points): 37 s on 16 vCPUs (Intel Xeon).", "r²SCAN single point with independent-particle optics (20 atoms, 72 k-points, 36-point k-mesh for the optics, 176 bands, k·p interpolation between the k-points): 1.9 min on 4 vCPUs (Intel Xeon).", "r²SCAN single point with independent-particle optics (20 atoms, 72 k-points, 1 k-point for the optics, 66 empty bands): 40 s on 4 vCPUs (Intel Xeon).", "Together these used 20 vCPU-minutes."]}}